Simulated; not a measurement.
{"property": "capture of carriers at a defect's level", "host": "wurtzite GaN", "formula": "GaN", "space_group": "P6_3mc", "defect": "Ge on a site of Ga next to Li on a site of Ga", "symbol": "Ge_Ga–Li_Ga", "level": "(+1/0)", "series": ["Capture at the levels of Ge_Ga–Li_Ga in wurtzite GaN", "Capture at the (+1/0) level of Ge_Ga in wurtzite GaN, alone and with a neighbouring defect", "Capture at the (+1/0) level of Li_Ga in wurtzite GaN, alone and with a neighbouring defect"], "method": "Every value is calculated by DFT, and not measured, in our plane-wave PAW DFT code. Each is under its method's name: the screened hybrid HSE06; DD-r²SCAN, which is r²SCAN with a share of 1/ε∞ = 0.184 of unscreened exact exchange; the middle-range hybrid HISS; or plain r²SCAN, whose gap is too narrow. The cell has 156 sites, on r²SCAN's lattice, with one mean-value k-point and smooth cutoffs centred on 480 eV (HSE06 and HISS) and 510 eV (DD-r²SCAN and r²SCAN). Each charge's start came from a search of many sites, shapes and spins in r²SCAN and HSE06, on an earlier build. HSE06 relaxed those starts. To find two states that a downhill path joins, one charge's structure is then given the other charge and relaxed. Each method relaxed both states at those spins, and followed each along the line through the minima, with closed shells kept unpolarised. Lower electronic states were searched for at both minima's structures, and not at the other points. The points take a looser SCF tolerance than the default, which moved a test's energy by under 0.2 meV. Where the carrier leaves its orbital on the defect, the difference of the two curves is extended as a straight line. Levels have Kumagai and Oba's correction (Phys. Rev. B 89, 195205), and count from that method's own band edges. The ions beyond the cell are added, as a second vibration that a point charge displaces, to the relaxation energies, Huang–Rhys factors, light, barriers and cross-sections. Cross-sections follow Alkauskas, Yan and Van de Walle (Phys. Rev. B 90, 075202), on each method's anharmonic curves. All take HSE06's electron–phonon coupling with the bands within 26 meV of the edge, uncorrected for the cell's charge, and a point charge's Sommerfeld factor at HSE06's harmonic mean mass. That analysis is by our own code. There is no spin–orbit coupling, dispersion term, vibrational entropy or narrowing of the gap by vibrations.", "lab_check": {"result": "This kind missed most of the marks that were set before it was compared with measurements. Only its levels passed. The figures are HSE06's, mostly for Si, Ge and GaN, and no gate oxide or silicon nitride was checked.", "levels": "Passed in HSE06 and DD-r²SCAN, and missed in the other two. 55 of 57 were found, and missed by 0.13 eV on average (10% of the gap), and by up to 0.67. DD-r²SCAN's missed by 0.13, HISS's by 0.18 and r²SCAN's by 0.28. Differences within a host missed by 0.14 eV, which is 90% of their mean size, though those over 0.2 eV had the right sign in 93% of pairs. The only three in oxides (Ga₂O₃ and ZnO) were all about 0.4 eV too shallow (34 to 71% of their depth). HSE06's gaps of GaN and AlN are 8% too narrow, and the other hybrids' 5 to 16% too wide. Oxides' gaps may be further off.", "relaxation_energies": "Missed. 20 were too large by 0.17 eV on average (53% of the measured mean), as an offset and not a factor, and the other hybrids' were larger still. In GaN about 0.07 eV of that comes from how the measured ones are defined. Changes within a host were good to 28%, and those over 0.1 eV had the right sign in 96% of pairs. Ten phonon energies were 37% too low, largely as they leave out the ions beyond the cell.", "light": "Missed. All 16 energies were too low, by 0.45 eV on average (17%; DD-r²SCAN's missed by 12% and HISS's by 11%) and by up to 1.3 in ZnO, though changes over 0.2 eV within a host all had the right sign. Ten widths in GaN were within 11% on average, but their order was unreliable.", "cross_sections": "Missed badly. 30 of 44 got a value. The 16 that release under three times their relaxation energy were off by a median factor of 10, and by up to 10⁵. The other 14 were off by a median factor of about 6,000, and by up to 10¹⁰ or more, nearly all too low, as were all 7 at attractive centres.", "barriers": "Missed. The cross-sections' own had a value for only 11, which missed by 0.02 eV on average, or as much as their size. Of the 16 classical barriers on the curves, 8 were under 0.1 eV, and the rest were 0.12 to 2.3 eV. So a high barrier or a small cross-section here doesn't show that the real capture is slow."}, "known_error": "A random sample, of 69 levels of 25 defects, was repeated in HSE06 in a cell about twice as large, at one k-point. In gaps over 2 eV the levels moved by 0.3% of the gap on average, the relaxation energies by 1.5% of their mean and the barriers by 5% of theirs. In narrower gaps those were 1.3%, 7% and 27%, the last mostly in a few cases. Cross-sections typically moved under twofold, but at worst by over 10⁵ (in Ge). By the later, fuller set of those repeats, about one in nine distances between the minima, and one in seven Huang–Rhys factors, moved by 10% or more. Searching 26 crossings in all coordinates changed their barriers by about 20% of their mean, and lowered 5 by over 0.1 eV. In a small cell, VASP's HSE06 repeated 172 sums of the two relaxation energies to 0.3% of their mean in the wider gaps, and to 0.5% in the narrower. In one more it ended in another electronic state, and was 55% higher. A barrier that rests on an extended curve is rough. Searching 61 defects again, with three times the random moves, found a lower state at 7 of their 183 stable charges (4%).", "definitions": "Q is the mass-weighted distance along the straight line from the higher charge's minimum (x = 0) to the lower's (x = 1). A charge's relaxation energy is its energy at the other's structure above its own minimum. Its phonon energy is from the cell's curvature along Q about that minimum, and its Huang–Rhys factor counts the phonons in its relaxation. A barrier on the curves is the least classical energy at which the two states meet, with the carrier at its band's edge. Tunnelling or a crossing off the line can make a real activation energy far lower, and a repulsive centre's field adds to it. Marcus's is (released − λ)²/4λ, for the mean relaxation energy λ, where the two are within twofold. A capture is inverted if it releases more than the final charge's relaxation energy. Light's energies are vertical ones, between the level and that band's edge. They're given where they lie in the gap and both charges keep the carrier on the defect, and don't show that it glows. A width is at half height, for a Gaussian. It takes one vibration along the line for all those in the cell, and so is narrower than they would give wherever soft and stiff ones both take part. A cross-section is for direct capture by many phonons alone, into one final structure, and is the coefficient over √(3kT/m), with the density-of-states mass. It leaves out capture through excited or hydrogen-like states, other vibrations, Auger capture and light, so a real one can be far larger. The carrier is taken to be in its band, though many oxides trap holes by themselves. A host's atom between the sites, with an empty site beside it, has sometimes just swung aside by about 1 Å, with its bonds whole. A small v is a vacancy.", "notes_with_values_in_HSE06_unless_they_name_another_method": ["Some of these results are doubtful; see the notes after them."], "band_gap_eV": {"HSE06": 3.21, "DD-r²SCAN": 3.69, "HISS": 4.06, "r²SCAN": 2.36}, "level_above_valence_band_eV": {"HSE06": 0.25, "DD-r²SCAN": 0.53, "HISS": 0.64, "r²SCAN": -0.07}, "distance_between_the_minima_u½Å": {"HSE06": 1.79, "DD-r²SCAN": 1.85, "HISS": 1.96, "r²SCAN": 1.17}, "longest_move_of_an_atom_Å": {"HSE06": 0.22, "DD-r²SCAN": 0.23, "HISS": 0.27, "r²SCAN": 0.14}, "part_of_each_relaxation_energy_from_ions_beyond_the_cell_eV": 0.14, "states": [{"charge": 1, "net_spin_μB": 2, "structure_in_HSE06": "One Ge lies on a 4-fold site of Ga, with 4 N at 1.83 to 1.90 Å. One Li lies on a 4-fold site of Ga, with 4 N at 1.92 to 2.33 Å. Those two atoms are 3.08 Å apart.", "relaxation_is_a_rough_one_from_an_extended_curve_in": "HSE06, DD-r²SCAN and r²SCAN", "relaxation_energy_eV": {"HSE06": 0.6, "DD-r²SCAN": 0.62, "HISS": 0.8, "r²SCAN": 0.23}, "phonon_energy_meV": {"HSE06": 34, "DD-r²SCAN": 36, "HISS": 37, "r²SCAN": 21}, "Huang_Rhys_factor": {"HSE06": 15.0, "DD-r²SCAN": 15.0, "HISS": 19.0, "r²SCAN": 5.8}}, {"charge": 0, "net_spin_μB": 1, "structure_in_HSE06": "One Ge lies on a 4-fold site of Ga, with 4 N at 1.82 to 1.90 Å. One Li lies on a 4-fold site of Ga, with 4 N at 1.95 to 2.37 Å. Those two atoms are 3.03 Å apart.", "relaxation_energy_eV": {"HSE06": 0.66, "DD-r²SCAN": 0.75, "HISS": 0.93, "r²SCAN": 0.28}, "phonon_energy_meV": {"HSE06": 44, "DD-r²SCAN": 44, "HISS": 46, "r²SCAN": 36}, "Huang_Rhys_factor": {"HSE06": 13.0, "DD-r²SCAN": 15.0, "HISS": 19.0, "r²SCAN": 5.4}}], "electron_capture": {"reaction": "Ge_Ga–Li_Ga(+1) + e⁻ → Ge_Ga–Li_Ga(0)", "centre": "attractive", "energy_released_eV": {"HSE06": 2.97, "DD-r²SCAN": 3.16, "HISS": 3.42, "r²SCAN": 2.43}, "barrier_rests_on_an_extended_curve_in": "HSE06, DD-r²SCAN, HISS and r²SCAN", "barrier_on_the_curves_eV": {"r²SCAN": "over 2.5"}, "Marcus's_barrier_eV": {"HSE06": 2.17, "DD-r²SCAN": 2.23, "HISS": 1.89, "r²SCAN": "over 2.5"}, "emitted_light_eV": {"HSE06": 2.3, "DD-r²SCAN": 2.41, "HISS": 2.49, "r²SCAN": 2.15}, "its_width_at_0_K_eV": {"HISS": 0.49}, "doubts_on_the_cross_section": "In HSE06 the capture releases over three times its relaxation energy, where one vibration gives far too little, and other routes usually take over. The coupling was taken at a minimum beyond the stretch over which the curves follow one orbital, so it may be another orbital's. An attractive centre often captures much faster through its hydrogen-like states.", "direct_multiphonon_cross_section_at_300_K_cm²": {"HSE06": "under 1e-24", "DD-r²SCAN": "under 1e-24", "HISS": "under 1e-24", "r²SCAN": "under 1e-24"}, "in_HSE06": {"coupling_eV_per_u½Å": 0.0057, "coupling_taken_at": "Ge_Ga–Li_Ga(+1)", "Sommerfeld_factor_at_300_K": 7.4}}, "hole_capture": {"reaction": "Ge_Ga–Li_Ga(0) + h⁺ → Ge_Ga–Li_Ga(+1)", "centre": "neutral", "energy_released_eV": {"HSE06": 0.25, "DD-r²SCAN": 0.53, "HISS": 0.64, "r²SCAN": -0.07}, "barrier_rests_on_an_extended_curve_in": "HSE06, DD-r²SCAN and r²SCAN", "barrier_on_the_curves_eV": {"HSE06": 0.06, "DD-r²SCAN": 0.0, "HISS": 0.01}, "Marcus's_barrier_eV": {"HSE06": 0.06, "DD-r²SCAN": 0.01, "HISS": 0.01, "r²SCAN": 0.1}, "absorbed_light_that_frees_the_carrier_eV": {"HSE06": 0.91, "DD-r²SCAN": 1.28, "HISS": 1.57, "r²SCAN": 0.21}, "doubts_on_the_cross_section": "The coupling was taken at a minimum beyond the stretch over which the curves follow one orbital, so it may be another orbital's.", "direct_multiphonon_cross_section_at_300_K_cm²": {"HSE06": 3.6e-16, "DD-r²SCAN": 3.2e-15, "HISS": 2.6e-15, "r²SCAN": 1.7e-17}, "its_range_among_the_hybrids_in_decades": 0.9, "in_HSE06": {"coupling_eV_per_u½Å": 0.017, "coupling_taken_at": "Ge_Ga–Li_Ga(+1)", "Sommerfeld_factor_at_300_K": 1.0, "coefficient_at_300_K_cm³_per_s": 3.7e-09, "cross_section_cm²": {"150 K": 3.4e-16, "450 K": 4e-16}, "its_activation_energy_near_300_K_eV": 0.01}}, "agreement_between_methods": {"the_level_lies": {"in the gap's lower half": "HSE06, DD-r²SCAN and HISS", "outside the gap": "r²SCAN"}, "the_lower_barrier_on_the_curves_is": {"the hole's": "HSE06, DD-r²SCAN, HISS and r²SCAN"}, "the_electron's_capture_is": {"inverted": "HSE06, DD-r²SCAN, HISS and r²SCAN"}, "the_hole's_capture_is": {"not inverted": "HSE06, DD-r²SCAN, HISS and r²SCAN"}, "range_of_λ_among_the_hybrids_as_percent_of_its_mean": 32}, "atoms_in_HSE06": {"orbital_that_takes_the_carrier": "By Löwdin's projections at x = 0.5 and one k-point, which can make like atoms differ, it has 55% on N7 (mostly p), 7% on N5 (mostly p) and 6% on N8 (mostly p), and 6% on the half of the atoms that is furthest from the defect.", "bonds_and_near_distances_that_change_most_Å_from_+1_to_0": ["N7–Li1 2.328 → 1.966", "N6–Li1 2.227 → 2.372", "Ga3–N7 1.952 → 1.888", "N1–Li1 1.947 → 2.011", "N7–Ga1 1.943 → 1.886", "Ga2–N7 1.949 → 1.896"], "columns": "atom | place at x = 0, in Å from the defect's middle | move to x = 1, in Å | moments at x = 0 and 1, in μB | Bader charges likewise", "nearest_atoms": ["Ge1 | 0.75 1.35 0.07 | 0.00 0.00 0.01 | 0.00 0.00 | 2.12 2.11", "Li1 | -0.75 -1.35 -0.07 | 0.07 0.01 0.21 | 0.04 0.02 | 0.88 0.87", "N1 | -0.78 0.54 -0.54 | 0.01 0.01 -0.02 | 0.02 0.01 | -1.73 -1.72", "N2 | 2.30 0.46 -0.53 | 0.00 0.00 0.00 | 0.00 0.00 | -1.68 -1.68", "N3 | 0.78 3.14 -0.53 | 0.00 0.00 0.00 | 0.00 0.00 | -1.68 -1.68", "N4 | 0.77 1.35 1.96 | -0.01 0.00 0.00 | 0.00 0.00 | -1.68 -1.68", "N5 | 0.80 -2.38 -0.55 | 0.02 0.00 -0.03 | 0.06 0.02 | -1.73 -1.73", "N6 | -2.60 -2.44 -0.62 | -0.01 -0.01 -0.01 | 0.69 0.71 | -1.30 -1.28", "N7 | -0.83 -1.42 2.26 | -0.01 0.00 -0.16 | 0.69 0.02 | -1.30 -1.73", "Ga1 | -0.84 0.48 2.67 | -0.01 -0.10 -0.02 | 0.02 0.00 | 1.69 1.68", "Ga2 | 0.82 -2.37 2.68 | -0.09 0.05 -0.02 | 0.02 0.00 | 1.70 1.69", "Ga3 | -2.48 -2.37 2.69 | 0.08 0.05 -0.02 | 0.02 0.00 | 1.69 1.69", "N8 | -2.42 -2.34 4.64 | -0.01 0.00 0.01 | 0.04 0.00 | -1.67 -1.69"]}, "curves_in_HSE06": {"columns": "x | Q in u½Å | the cell's energy in eV above its own minimum, of Ge_Ga–Li_Ga(+1) | of Ge_Ga–Li_Ga(0). Brackets mark a point that the curve leaves out, as one charge's electrons are changing their state there or before it, and a dash one that wasn't obtained.", "points": ["-2.40 | -4.28 | 2.586 | –", "-1.75 | -3.12 | 1.395 | –", "-1.14 | -2.04 | 0.599 | (1.156)", "-0.57 | -1.01 | 0.147 | (0.712)", "0.00 | 0.00 | 0.000 | (0.520)", "0.25 | 0.45 | 0.028 | 0.345", "0.50 | 0.89 | 0.107 | 0.164", "0.75 | 1.34 | (0.219) | 0.044", "1.00 | 1.79 | (0.323) | 0.000", "1.46 | 2.60 | (0.561) | 0.170", "1.84 | 3.28 | (1.037) | 0.640", "2.19 | 3.92 | – | 1.448", "2.53 | 4.51 | – | 2.659"]}, "host_crystal": {"primitive_cell_Å": ["3.1839 0.0000 0.0000", "-1.5920 2.7574 0.0000", "0.0000 0.0000 5.1846"], "supercell_matrix": [[3, -1, 1], [-2, -3, 2], [1, -2, -2]], "nearest_image_Å": 12.6, "means_over_directions_in_r²SCAN": {"optical_permittivity": 5.43, "static_permittivity": 9.95, "mean_longitudinal_optical_phonon_meV": 91}, "masses_of_one_band_and_valley_in_HSE06": {"electron": {"density_of_states": 0.2, "harmonic_mean": 0.2}, "hole": {"density_of_states": 1.4, "harmonic_mean": 0.51}}}, "notes_on_the_results": {"notes_with_values_in_HSE06_unless_they_name_another_method": ["In HSE06, DD-r²SCAN and r²SCAN the carrier changes its orbital on the defect between the minima. The curves keep to one orbital, so barriers beyond that change are less sure.", "In r²SCAN the level lies outside the gap, so one of the two charges would give up its carrier to a band."]}, "run_times": ["HSE06 relaxation and search for lower electronic states in our DFT code, 3 runs (156 atoms): 22 to 28 s each on one H100.", "HSE06 in our DFT code: both charges' relaxations, the points of both curves, and the searches for lower electronic states (156 atoms): 216 s on one H100.", "HSE06 relaxation of the perfect supercell, and band edges in the primitive cell, in our DFT code (156 atoms): 19 s on one H200.", "HSE06 electron–phonon couplings with the band edges in our DFT code (156 atoms): 153 s on one H100.", "DD-r²SCAN in our DFT code: both charges' relaxations, the points of both curves, and the searches for lower electronic states (156 atoms): 275 s on one H100.", "DD-r²SCAN relaxation of the perfect supercell, and band edges in the primitive cell, in our DFT code (156 atoms): 17 s on one H200.", "HISS in our DFT code: both charges' relaxations, the points of both curves, and the searches for lower electronic states (156 atoms): 377 s on one H100.", "HISS relaxation of the perfect supercell, and band edges in the primitive cell, in our DFT code (156 atoms): 28 s on one H200.", "r²SCAN in our DFT code: both charges' relaxations, the points of both curves, and the searches for lower electronic states (156 atoms): 1,065 s on 32 vCPUs (Intel Xeon 6975P-C).", "r²SCAN relaxation of the perfect supercell, and band edges in the primitive cell, in our DFT code (156 atoms): 12 s on one H200."]}